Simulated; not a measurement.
{"formula": "RbLaSnS4", "space_group": "P2_1/m", "property": "Bader charges", "method": {"name": "r²SCAN+rVV10, with Bader's analysis of the density", "program": "our DFT code", "known_error": "In our tests on over 100 crystals, our DFT code's and VASP's mean charges of an element differed by 0.01 e in the median, and by about 0.3 e at most, in perchlorates, where our DFT code's match a calculation with all the electrons."}, "notes": ["A Bader charge is not an oxidation state: in a salt it's usually smaller, and in an alloy it also counts how the atoms share the space.", "Our own script averages the atoms' charges, and gives any maximum of the density on a bond between two like atoms of a non-metal or metalloid to those atoms.", "The values leave out spin–orbit coupling.", "The remaining notes are on the crystal's structure and ground state.", "The gap in r²SCAN+rVV10 is typically 20 to 30% too narrow, by our tests."], "structure": {"cell": {"a": 6.898, "b": 6.849, "c": 9.022, "beta": 107.89}, "sites": [["Rb", "2e", 0.2413, 0.25, 0.4402], ["La", "2e", 0.2705, 0.25, 0.9446], ["Sn", "2e", 0.7255, 0.25, 0.8203], ["S", "2e", 0.9292, 0.25, 0.6535], ["S", "2e", 0.9393, 0.25, 0.0843], ["S", "4f", 0.488, 0.5134, 0.7861]], "relaxed_in": "r²SCAN+rVV10", "starting_structure": "a calculated one from the Alexandria database"}, "values": {"mean_charges_e": {"Rb": 0.85, "La": 1.96, "Sn": 1.53, "S": -1.08}, "mean_basin_volumes_Å3": {"Rb": 28.7, "La": 21.5, "Sn": 17.3, "S": 33.7}}, "ground_state": {"method": "r²SCAN+rVV10", "program": "our DFT code", "energy_above_hull_meV_per_atom": 31, "magnetic_order": "none"}, "run_times": {"this_property": ["Our DFT code, r²SCAN+rVV10 single point with Bader charges (14 atoms, 96 k-points): 7 s on 16 vCPUs (AMD EPYC)."]}}